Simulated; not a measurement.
{"material": "amorphous AlGaO₃ on InGaAs₂", "family": "amorphous insulators on silicon, germanium and other cubic channels", "design": {"channel": "InGaAs2", "host": "Ga", "guest": "Al", "share": 0.5, "nitrogen": 0}, "what": "one periodic stack of amorphous AlGaO₃ and InGaAs₂(001), with two interfaces", "formula": "Al34Ga58In24As40O114", "method": "A stack is periodic, with two abrupt interfaces on InGaAs₂(001), and has no native oxide, interlayer, hydrogen or fixed charge. Both of the channel's faces end in Ga and In. The insulator has just enough extra anions to take the electrons of the faces' cut bonds. The channel is an unstrained, ordered cell of eight atoms, and not a random alloy. The insulator was melted and quenched between the faces by the learned potential PET-MAD, with every mass set to 25 u, under restraints that keep the channel whole, its back bonds free of anions, the anions apart and the film unpolarised. Then r²SCAN relaxed it for up to about eight steps at one k-point, with the channel's inner planes held, and lined up the two sides by the potentials at their atoms. The insulator's edges are medians over 6 cells of the glass alone, which PET-MAD quenched and r²SCAN relaxed. They are from PBE0 with 1/ε∞ of exact exchange, in one snapshot of PET-MAD's zero-point and 300 K vibrations. The channel's edges are HSE06's at r²SCAN's lattice, with the valence edge raised as spin–orbit coupling raises r²SCAN's. The code is our DFT code, but for the channel's lattice and spin–orbit shift and the glass's ε∞, which are VASP's.", "check_against_measurements": {"summary": "This method failed its check, against internal photoemission from one group on 12 channels and photoemission from seven groups on silicon. Between channels, a change in the insulator's conduction edge over the channel's valence edge was 0.68 eV off (root mean square), where 0.5 was allowed and predicting no change gives 0.70. A change of insulator was 0.69 eV off for electrons, against 0.64, and 0.87 for holes, against 0.92. Without silica, both were about twice as far off as predicting no change. Against internal photoemission, the conduction edges of insulators other than silica lay 0.5 eV too low on silicon, on average, and 0.5 eV too high on germanium. Barriers for holes were 0.7 eV too high on average, and Al₂O₃'s and HfO₂'s on silicon 0.9 to 2.3 eV too high. Nine of the alloy channels weren't compared, SiGe among them. The channel's gap, which the barrier for electrons subtracts, is unchecked, as are the density, the permittivity and the bonds.", "properties": {}}, "caveats": ["The potential feels no long-range field, and it sets where the ions near the interface end up, and so the interface's dipole. Melting eight pairs again in r²SCAN moved their mean barriers by up to 0.7 eV, and the standard errors leave that out.", "A stack has a gap if r²SCAN gives it over 0.3 eV at its one k-point. The others are averaged in, and the mean is unsound if they are the majority.", "By our own rule, a cell is partly crystallised if its cations' strongest Bragg peak is over half a perfect crystal's. Glassy ones have 0.15 to 0.4 of it, and some lie between.", "The hybrid's gaps of these glasses can miss those of real films by about 2 eV either way. Silica's is 9.9 eV against a measured 8.9 (Afanas'ev and Stesmans, 2000)."], "against_photoemission": "This very pair wasn't compared. In the check's Al₂O₃ on InGaAs₂, the insulator's conduction edge over the channel's valence edge is 0.27 eV below one group's measured value, and the barrier for holes is 1.33 eV above what follows from that group's gap of the insulator. This design may miss by another amount.", "this_stack": {"electron_barrier_ev": 1.868, "hole_barrier_ev": 3.439, "r2scan_gap_at_one_k_point_ev": 1.531}, "mean_of_all_stacks": {"electron_barrier_ev": 1.327, "hole_barrier_ev": 3.98, "percent_with_a_gap": 100.0}, "partly_crystallised": false, "strongest_bragg_peak_of_the_cations": 0.147, "mean_atom_of_the_channel_faces": {"bonds_to_insulator_anions": 2.188, "bonds_to_insulator_cations": 0.25, "bonds_along_the_face": 0.0, "share_with_under_four_bonds": 0.0}, "largest_force_left_ev_angstrom": 0.115, "quench_ps": 13.8, "structure_from_learned_potential": {"lattice_angstrom": [[11.782, 0.0, 0.0], [0.0, 11.782, 0.0], [0.0, 0.0, 33.862]], "sites_fractional": [["Ga", 0.0163, 0.0189, 0.4279], ["In", 0.2514, 0.2436, 0.4411], ["Ga", 0.0129, 0.4973, 0.4481], ["In", 0.2797, 0.7878, 0.4351], ["Ga", 0.5025, 0.0033, 0.4219], ["In", 0.7876, 0.2845, 0.4288], ["Ga", 0.491, 0.483, 0.4358], ["In", 0.7974, 0.7876, 0.4354], ["As", 0.1197, 0.3763, 0.396], ["As", 0.3861, 0.1408, 0.3893], ["As", 0.1239, 0.8787, 0.3896], ["As", 0.387, 0.6297, 0.3941], ["As", 0.619, 0.3785, 0.3913], ["As", 0.891, 0.1339, 0.3865], ["As", 0.6296, 0.8699, 0.3905], ["As", 0.9004, 0.6274, 0.3954], ["Ga", 0.0099, 0.2593, 0.3475], ["In", 0.2555, 0.0067, 0.347], ["Ga", 0.0038, 0.7503, 0.3482], ["In", 0.2494, 0.5029, 0.3506], ["Ga", 0.5067, 0.2563, 0.3466], ["In", 0.7534, 0.0048, 0.3466], ["Ga", 0.5023, 0.7472, 0.3483], ["In", 0.7571, 0.5113, 0.3496], ["As", 0.1151, 0.125, 0.3044], ["As", 0.385, 0.375, 0.3044], ["As", 0.1151, 0.625, 0.3044], ["As", 0.385, 0.875, 0.3044], ["As", 0.6151, 0.125, 0.3044], ["As", 0.885, 0.375, 0.3044], ["As", 0.6151, 0.625, 0.3044], ["As", 0.885, 0.875, 0.3044], ["Ga", 0.0, 0.0, 0.2609], ["In", 0.25, 0.25, 0.2609], ["Ga", 0.0, 0.5, 0.2609], ["In", 0.25, 0.75, 0.2609], ["Ga", 0.5, 0.0, 0.2609], ["In", 0.75, 0.25, 0.2609], ["Ga", 0.5, 0.5, 0.2609], ["In", 0.75, 0.75, 0.2609], ["As", 0.1151, 0.375, 0.2175], ["As", 0.385, 0.125, 0.2175], ["As", 0.1151, 0.875, 0.2175], ["As", 0.385, 0.625, 0.2175], ["As", 0.6151, 0.375, 0.2175], ["As", 0.885, 0.125, 0.2175], ["As", 0.6151, 0.875, 0.2175], ["As", 0.885, 0.625, 0.2175], ["Ga", 0.0, 0.25, 0.174], ["In", 0.25, 0.0, 0.174], ["Ga", 0.0, 0.75, 0.174], ["In", 0.25, 0.5, 0.174], ["Ga", 0.5, 0.25, 0.174], ["In", 0.75, 0.0, 0.174], ["Ga", 0.5, 0.75, 0.174], ["In", 0.75, 0.5, 0.174], ["As", 0.1151, 0.125, 0.1305], ["As", 0.385, 0.375, 0.1305], ["As", 0.1151, 0.625, 0.1305], ["As", 0.385, 0.875, 0.1305], ["As", 0.6151, 0.125, 0.1305], ["As", 0.885, 0.375, 0.1305], ["As", 0.6151, 0.625, 0.1305], ["As", 0.885, 0.875, 0.1305], ["Ga", 0.0003, 0.003, 0.0867], ["In", 0.2566, 0.2414, 0.0864], ["Ga", 0.996, 0.5009, 0.0884], ["In", 0.2529, 0.7473, 0.0894], ["Ga", 0.5012, 0.0008, 0.086], ["In", 0.7558, 0.2501, 0.0858], ["Ga", 0.5068, 0.4944, 0.0877], ["In", 0.7521, 0.7501, 0.0871], ["As", 0.1152, 0.3746, 0.0501], ["As", 0.389, 0.1198, 0.0382], ["As", 0.1193, 0.8714, 0.0467], ["As", 0.3981, 0.63, 0.0476], ["As", 0.6237, 0.3781, 0.0418], ["As", 0.8985, 0.1347, 0.042], ["As", 0.6274, 0.8837, 0.0438], ["As", 0.8791, 0.621, 0.0428], ["Ga", 0.001, 0.2793, 0.9993], ["In", 0.2709, 0.9607, 0.9994], ["Ga", 0.0253, 0.7237, 0.007], ["In", 0.247, 0.51, 0.0143], ["Ga", 0.5315, 0.2353, 0.9982], ["In", 0.7615, 0.0132, 0.9999], ["Ga", 0.5087, 0.7579, 0.0045], ["In", 0.734, 0.5197, 0.9936], ["Ga", 0.7822, 0.593, 0.8789], ["O", 0.2192, 0.6511, 0.902], ["Al", 0.5806, 0.689, 0.5971], ["Ga", 0.1999, 0.8886, 0.5306], ["O", 0.6852, 0.7161, 0.8924], ["Ga", 0.4177, 0.2636, 0.6389], ["Ga", 0.8773, 0.8105, 0.7126], ["O", 0.4252, 0.216, 0.5857], ["Ga", 0.8749, 0.3092, 0.5107], ["Al", 0.2072, 0.132, 0.7477], ["Ga", 0.6797, 0.8465, 0.5279], ["O", 0.8725, 0.5856, 0.5542], ["O", 0.3278, 0.2394, 0.7446], ["O", 0.0558, 0.4362, 0.5901], ["O", 0.479, 0.0013, 0.6106], ["O", 0.8494, 0.8709, 0.6181], ["O", 0.0225, 0.0038, 0.8215], ["Ga", 0.2943, 0.233, 0.5538], ["Ga", 0.6786, 0.1007, 0.5062], ["O", 0.3344, 0.0448, 0.7319], ["O", 0.3761, 0.3919, 0.4592], ["O", 0.2314, 0.8151, 0.7276], ["Al", 0.4766, 0.8894, 0.5762], ["Al", 0.2702, 0.6688, 0.7313], ["Ga", 0.6643, 0.42, 0.8106], ["Ga", 0.3839, 0.531, 0.8021], ["Ga", 0.7315, 0.0459, 0.7277], ["Ga", 0.9483, 0.3624, 0.6196], ["O", 0.2961, 0.327, 0.9016], ["O", 0.7713, 0.7478, 0.4966], ["O", 0.6746, 0.2735, 0.8301], ["Al", 0.912, 0.9644, 0.6536], ["Ga", 0.6728, 0.3229, 0.7239], ["O", 0.6383, 0.4204, 0.6022], ["O", 0.9296, 0.5713, 0.8647], ["O", 0.0088, 0.7518, 0.9513], ["O", 0.1416, 0.6191, 0.7442], ["O", 0.6993, 0.4469, 0.6836], ["O", 0.6232, 0.824, 0.5776], ["O", 0.4453, 0.144, 0.6733], ["Al", 0.0956, 0.8762, 0.7239], ["Al", 0.3582, 0.6398, 0.8916], ["O", 0.5691, 0.0423, 0.4705], ["O", 0.507, 0.4384, 0.7956], ["O", 0.7047, 0.1553, 0.8888], ["O", 0.0262, 0.2895, 0.6571], ["Al", 0.4393, 0.8849, 0.9242], ["O", 0.7219, 0.6361, 0.6104], ["O", 0.8684, 0.3482, 0.8911], ["Ga", 0.4634, 0.9373, 0.4985], ["Ga", 0.1057, 0.1426, 0.5112], ["O", 0.9949, 0.2356, 0.5298], ["O", 0.9221, 0.1447, 0.8612], ["O", 0.4203, 0.859, 0.6798], ["Ga", 0.7252, 0.5231, 0.5677], ["O", 0.2922, 0.5491, 0.6154], ["O", 0.6783, 0.5262, 0.8474], ["O", 0.8234, 0.2726, 0.6152], ["O", 0.4518, 0.5321, 0.9117], ["O", 0.8928, 0.265, 0.73], ["Al", 0.1678, 0.364, 0.9318], ["Al", 0.8968, 0.3763, 0.7635], ["O", 0.4633, 0.4031, 0.661], ["O", 0.4527, 0.7462, 0.9069], ["O", 0.1019, 0.0109, 0.7465], ["O", 0.9172, 0.9196, 0.4568], ["O", 0.1963, 0.7789, 0.4914], ["O", 0.119, 0.6106, 0.5569], ["O", 0.1856, 0.1283, 0.5692], ["Al", 0.9761, 0.2001, 0.6962], ["Ga", 0.3385, 0.1956, 0.8745], ["O", 0.1005, 0.1274, 0.4537], ["Al", 0.1646, 0.3021, 0.6756], ["Ga", 0.3872, 0.0035, 0.6533], ["O", 0.0548, 0.4061, 0.7704], ["O", 0.5797, 0.9364, 0.9127], ["Ga", 0.3122, 0.4808, 0.6621], ["O", 0.8988, 0.3951, 0.4641], ["Ga", 0.1051, 0.6277, 0.9349], ["O", 0.4238, 0.8815, 0.7797], ["Al", 0.4478, 0.1519, 0.7258], ["O", 0.6347, 0.1957, 0.5471], ["O", 0.8288, 0.6816, 0.6856], ["O", 0.0295, 0.9432, 0.8956], ["O", 0.5956, 0.653, 0.975], ["O", 0.1402, 0.9664, 0.9575], ["O", 0.5497, 0.999, 0.5429], ["O", 0.4226, 0.2158, 0.8273], ["Ga", 0.1807, 0.9926, 0.9045], ["O", 0.7786, 0.3799, 0.5472], ["O", 0.0049, 0.8724, 0.6823], ["Ga", 0.0703, 0.1597, 0.8398], ["Al", 0.893, 0.6883, 0.5179], ["Ga", 0.3644, 0.8961, 0.7299], ["O", 0.6258, 0.1196, 0.9755], ["O", 0.3265, 0.952, 0.9033], ["Al", 0.1544, 0.3466, 0.8019], ["Al", 0.5583, 0.9502, 0.7912], ["O", 0.3864, 0.924, 0.4508], ["O", 0.0935, 0.2597, 0.9568], ["Al", 0.9974, 0.8495, 0.5913], ["O", 0.1675, 0.5089, 0.4772], ["Al", 0.9905, 0.5752, 0.5886], ["O", 0.2876, 0.4124, 0.799], ["Al", 0.3973, 0.4038, 0.933], ["Al", 0.0786, 0.4972, 0.7299], ["O", 0.3857, 0.6523, 0.7659], ["Al", 0.971, 0.9833, 0.7744], ["O", 0.0577, 0.4746, 0.927], ["Ga", 0.9032, 0.4282, 0.9349], ["O", 0.9724, 0.8368, 0.7553], ["Al", 0.5895, 0.4797, 0.6476], ["O", 0.3906, 0.6428, 0.8403], ["Al", 0.924, 0.9912, 0.8615], ["O", 0.9847, 0.7076, 0.6124], ["Ga", 0.455, 0.7474, 0.806], ["Ga", 0.8338, 0.7222, 0.6311], ["O", 0.7871, 0.5375, 0.9345], ["O", 0.2708, 0.3149, 0.641], ["O", 0.9285, 0.4918, 0.7214], ["Ga", 0.1358, 0.6409, 0.5046], ["Al", 0.5142, 0.6378, 0.5074], ["O", 0.8865, 0.1083, 0.6674], ["O", 0.8415, 0.0427, 0.7642], ["O", 0.4381, 0.7655, 0.604], ["O", 0.1506, 0.8755, 0.581], ["Al", 0.8035, 0.2422, 0.8603], ["Ga", 0.5718, 0.6477, 0.9214], ["O", 0.6399, 0.1764, 0.6184], ["Al", 0.3059, 0.4675, 0.4967], ["Ga", 0.4181, 0.3089, 0.7829], ["Al", 0.1557, 0.0186, 0.604], ["O", 0.4133, 0.8606, 0.9759], ["O", 0.8725, 0.9469, 0.9621], ["O", 0.2764, 0.3917, 0.5431], ["Ga", 0.571, 0.1694, 0.849], ["Ga", 0.2055, 0.4885, 0.5783], ["O", 0.2591, 0.1949, 0.5014], ["O", 0.2732, 0.4413, 0.9597], ["O", 0.5912, 0.6045, 0.5521], ["O", 0.588, 0.023, 0.8333], ["Al", 0.9254, 0.9362, 0.5086], ["O", 0.3547, 0.9142, 0.5389], ["O", 0.8981, 0.5064, 0.6353], ["O", 0.181, 0.4402, 0.6951], ["O", 0.1258, 0.1947, 0.7088], ["O", 0.9882, 0.6339, 0.4828], ["O", 0.7866, 0.9273, 0.694], ["O", 0.3361, 0.6308, 0.6862], ["O", 0.1559, 0.1966, 0.7938], ["O", 0.7782, 0.2044, 0.4834], ["O", 0.1399, 0.6283, 0.9895], ["Ga", 0.6042, 0.0933, 0.9226], ["O", 0.4783, 0.1563, 0.8963], ["Al", 0.8351, 0.526, 0.6832], ["O", 0.5799, 0.0236, 0.7457], ["O", 0.5348, 0.6212, 0.6445], ["O", 0.5925, 0.8141, 0.8177], ["Al", 0.0004, 0.9027, 0.945], ["O", 0.5407, 0.7948, 0.5038], ["O", 0.7767, 0.9752, 0.5197], ["Al", 0.5457, 0.1141, 0.5814], ["O", 0.3704, 0.5954, 0.5089], ["O", 0.9459, 0.8163, 0.5407], ["O", 0.093, 0.3374, 0.8497], ["O", 0.5379, 0.2631, 0.7449], ["Al", 0.4174, 0.7174, 0.6531], ["Ga", 0.9593, 0.4239, 0.8527], ["O", 0.4939, 0.3263, 0.9583], ["O", 0.5768, 0.5637, 0.469], ["O", 0.8786, 0.3444, 0.8154], ["Ga", 0.6633, 0.8692, 0.8677], ["Al", 0.7589, 0.1794, 0.6502], ["O", 0.0693, 0.9869, 0.5159], ["O", 0.1953, 0.1235, 0.8738], ["O", 0.8814, 0.3734, 0.9843], ["O", 0.0108, 0.994, 0.6137], ["O", 0.2397, 0.0203, 0.6455], ["O", 0.699, 0.1841, 0.6979], ["Al", 0.7001, 0.2912, 0.5824], ["O", 0.8063, 0.9095, 0.8597], ["O", 0.7393, 0.4112, 0.7619]]}, "structure_after_r2scan": {"lattice_angstrom": [[11.782, 0.0, 0.0], [0.0, 11.782, 0.0], [0.0, 0.0, 33.862]], "sites_fractional": [["Ga", 0.0052, 0.0115, 0.4278], ["In", 0.2428, 0.234, 0.4411], ["Ga", 0.0008, 0.4879, 0.4474], ["In", 0.2693, 0.7766, 0.4347], ["Ga", 0.4923, 0.9956, 0.4214], ["In", 0.778, 0.2765, 0.4279], ["Ga", 0.4786, 0.4741, 0.4356], ["In", 0.7857, 0.78, 0.4349], ["As", 0.112, 0.3686, 0.3962], ["As", 0.3804, 0.137, 0.3891], ["As", 0.1166, 0.8731, 0.3899], ["As", 0.3804, 0.6234, 0.3936], ["As", 0.611, 0.3731, 0.3912], ["As", 0.8846, 0.1291, 0.3857], ["As", 0.6209, 0.8637, 0.3902], ["As", 0.895, 0.6237, 0.3948], ["Ga", 0.0054, 0.2546, 0.3472], ["In", 0.25, 0.0013, 0.3474], ["Ga", 0.9994, 0.7469, 0.3478], ["In", 0.2429, 0.4964, 0.3507], ["Ga", 0.5022, 0.2518, 0.3462], ["In", 0.7469, 0.9981, 0.3468], ["Ga", 0.4962, 0.7423, 0.3479], ["In", 0.7518, 0.5059, 0.35], ["As", 0.1151, 0.125, 0.3044], ["As", 0.385, 0.375, 0.3044], ["As", 0.1151, 0.625, 0.3044], ["As", 0.385, 0.875, 0.3044], ["As", 0.6151, 0.125, 0.3044], ["As", 0.885, 0.375, 0.3044], ["As", 0.6151, 0.625, 0.3044], ["As", 0.885, 0.875, 0.3044], ["Ga", 0.0, 0.0, 0.2609], ["In", 0.25, 0.25, 0.2609], ["Ga", 0.0, 0.5, 0.2609], ["In", 0.25, 0.75, 0.2609], ["Ga", 0.5, 0.0, 0.2609], ["In", 0.75, 0.25, 0.2609], ["Ga", 0.5, 0.5, 0.2609], ["In", 0.75, 0.75, 0.2609], ["As", 0.1151, 0.375, 0.2175], ["As", 0.385, 0.125, 0.2175], ["As", 0.1151, 0.875, 0.2175], ["As", 0.385, 0.625, 0.2175], ["As", 0.6151, 0.375, 0.2175], ["As", 0.885, 0.125, 0.2175], ["As", 0.6151, 0.875, 0.2175], ["As", 0.885, 0.625, 0.2175], ["Ga", 0.0, 0.25, 0.174], ["In", 0.25, 0.0, 0.174], ["Ga", 0.0, 0.75, 0.174], ["In", 0.25, 0.5, 0.174], ["Ga", 0.5, 0.25, 0.174], ["In", 0.75, 0.0, 0.174], ["Ga", 0.5, 0.75, 0.174], ["In", 0.75, 0.5, 0.174], ["As", 0.1151, 0.125, 0.1305], ["As", 0.385, 0.375, 0.1305], ["As", 0.1151, 0.625, 0.1305], ["As", 0.385, 0.875, 0.1305], ["As", 0.6151, 0.125, 0.1305], ["As", 0.885, 0.375, 0.1305], ["As", 0.6151, 0.625, 0.1305], ["As", 0.885, 0.875, 0.1305], ["Ga", 0.9984, 0.0033, 0.0867], ["In", 0.2557, 0.2416, 0.0861], ["Ga", 0.9948, 0.5012, 0.0884], ["In", 0.2519, 0.7479, 0.089], ["Ga", 0.4987, 0.0008, 0.0856], ["In", 0.7534, 0.2514, 0.0857], ["Ga", 0.5057, 0.4943, 0.0874], ["In", 0.7507, 0.7507, 0.0868], ["As", 0.1087, 0.3705, 0.0497], ["As", 0.3826, 0.1154, 0.0373], ["As", 0.1127, 0.8684, 0.0462], ["As", 0.3942, 0.6271, 0.0469], ["As", 0.6178, 0.3744, 0.0409], ["As", 0.8931, 0.1324, 0.0416], ["As", 0.6215, 0.8808, 0.0432], ["As", 0.8737, 0.6165, 0.0422], ["Ga", 0.9904, 0.2779, 0.9989], ["In", 0.2613, 0.9565, 0.9981], ["Ga", 0.0201, 0.719, 0.007], ["In", 0.2422, 0.5059, 0.0143], ["Ga", 0.5247, 0.2289, 0.9977], ["In", 0.7533, 0.0112, 0.9997], ["Ga", 0.5018, 0.7554, 0.0036], ["In", 0.729, 0.5138, 0.9926], ["Ga", 0.7646, 0.5787, 0.876], ["O", 0.2068, 0.6406, 0.9009], ["Al", 0.5615, 0.672, 0.596], ["Ga", 0.1841, 0.8766, 0.5292], ["O", 0.6689, 0.7025, 0.8901], ["Ga", 0.3992, 0.2425, 0.6384], ["Ga", 0.8513, 0.7947, 0.7116], ["O", 0.4097, 0.1986, 0.585], ["Ga", 0.8621, 0.2982, 0.5099], ["Al", 0.1875, 0.11, 0.7459], ["Ga", 0.6638, 0.8367, 0.528], ["O", 0.8544, 0.5726, 0.5534], ["O", 0.3106, 0.2139, 0.7442], ["O", 0.0412, 0.4226, 0.5903], ["O", 0.4604, 0.9832, 0.6091], ["O", 0.8309, 0.8534, 0.6163], ["O", 0.0006, 0.9893, 0.82], ["Ga", 0.2789, 0.2216, 0.554], ["Ga", 0.6673, 0.0904, 0.5046], ["O", 0.3116, 0.0215, 0.7294], ["O", 0.3637, 0.3822, 0.4589], ["O", 0.2063, 0.795, 0.7263], ["Al", 0.4595, 0.8716, 0.5746], ["Al", 0.2453, 0.649, 0.73], ["Ga", 0.644, 0.4066, 0.8079], ["Ga", 0.3637, 0.5141, 0.801], ["Ga", 0.7082, 0.0303, 0.7259], ["Ga", 0.9313, 0.3455, 0.6179], ["O", 0.2816, 0.3179, 0.9015], ["O", 0.7555, 0.7385, 0.4958], ["O", 0.6547, 0.2649, 0.83], ["Al", 0.893, 0.9463, 0.6516], ["Ga", 0.6484, 0.3075, 0.7215], ["O", 0.6186, 0.402, 0.6006], ["O", 0.9116, 0.5556, 0.8615], ["O", 0.9995, 0.7445, 0.9514], ["O", 0.1141, 0.6008, 0.7402], ["O", 0.6776, 0.43, 0.6815], ["O", 0.6068, 0.8068, 0.5774], ["O", 0.4265, 0.1228, 0.6725], ["Al", 0.0706, 0.8559, 0.7234], ["Al", 0.3458, 0.6279, 0.8908], ["O", 0.5563, 0.0316, 0.4703], ["O", 0.4875, 0.4238, 0.7927], ["O", 0.688, 0.1416, 0.8865], ["O", 0.006, 0.2726, 0.6564], ["Al", 0.4247, 0.8751, 0.9227], ["O", 0.7018, 0.6177, 0.6105], ["O", 0.8528, 0.3363, 0.8896], ["Ga", 0.4495, 0.9255, 0.4975], ["Ga", 0.093, 0.1319, 0.5108], ["O", 0.9817, 0.2249, 0.5294], ["O", 0.9051, 0.1321, 0.8607], ["O", 0.3938, 0.8346, 0.6765], ["Ga", 0.7078, 0.507, 0.567], ["O", 0.2737, 0.5397, 0.6163], ["O", 0.6635, 0.5195, 0.8418], ["O", 0.8059, 0.2556, 0.6141], ["O", 0.4406, 0.5217, 0.9113], ["O", 0.8807, 0.2353, 0.7312], ["Al", 0.1562, 0.3584, 0.9322], ["Al", 0.8768, 0.3529, 0.7616], ["O", 0.4437, 0.3831, 0.66], ["O", 0.4386, 0.7356, 0.9061], ["O", 0.0764, 0.9919, 0.7451], ["O", 0.9036, 0.912, 0.456], ["O", 0.1798, 0.767, 0.4901], ["O", 0.1017, 0.5973, 0.5565], ["O", 0.1695, 0.1149, 0.5683], ["Al", 0.9603, 0.1786, 0.695], ["Ga", 0.3213, 0.186, 0.874], ["O", 0.0898, 0.1197, 0.4536], ["Al", 0.1465, 0.2809, 0.6731], ["Ga", 0.368, 0.9827, 0.6516], ["O", 0.0332, 0.3884, 0.7685], ["O", 0.5645, 0.9253, 0.9103], ["Ga", 0.2934, 0.4609, 0.6616], ["O", 0.8868, 0.3855, 0.4637], ["Ga", 0.0955, 0.6202, 0.9353], ["O", 0.4054, 0.8611, 0.776], ["Al", 0.4315, 0.1262, 0.7254], ["O", 0.6179, 0.1803, 0.5459], ["O", 0.8086, 0.6638, 0.6842], ["O", 0.0142, 0.9327, 0.8947], ["O", 0.587, 0.6487, 0.9742], ["O", 0.1283, 0.9593, 0.9564], ["O", 0.5363, 0.9809, 0.5425], ["O", 0.4034, 0.2086, 0.8271], ["Ga", 0.1655, 0.9832, 0.9032], ["O", 0.7639, 0.3647, 0.5467], ["O", 0.9806, 0.8538, 0.6815], ["Ga", 0.052, 0.1456, 0.8382], ["Al", 0.8754, 0.6757, 0.5172], ["Ga", 0.3407, 0.8731, 0.7267], ["O", 0.6153, 0.1116, 0.974], ["O", 0.3109, 0.9411, 0.9018], ["Al", 0.1354, 0.3286, 0.7988], ["Al", 0.5334, 0.9376, 0.7893], ["O", 0.376, 0.9138, 0.4492], ["O", 0.0815, 0.2534, 0.9564], ["Al", 0.9811, 0.8327, 0.5902], ["O", 0.1534, 0.4973, 0.4774], ["Al", 0.9722, 0.5594, 0.5878], ["O", 0.2674, 0.3964, 0.7949], ["Al", 0.3852, 0.3937, 0.9326], ["Al", 0.0556, 0.4759, 0.7271], ["O", 0.3595, 0.6356, 0.7654], ["Al", 0.9455, 0.9655, 0.7736], ["O", 0.0458, 0.4681, 0.9265], ["Ga", 0.8911, 0.42, 0.9323], ["O", 0.9468, 0.8189, 0.7544], ["Al", 0.5679, 0.461, 0.6455], ["O", 0.3757, 0.626, 0.8393], ["Al", 0.906, 0.9788, 0.8611], ["O", 0.9671, 0.6915, 0.6118], ["Ga", 0.4358, 0.7307, 0.8041], ["Ga", 0.815, 0.7053, 0.6297], ["O", 0.772, 0.5267, 0.9319], ["O", 0.2524, 0.2973, 0.6384], ["O", 0.9068, 0.4654, 0.7178], ["Ga", 0.1196, 0.6296, 0.5042], ["Al", 0.501, 0.6267, 0.5064], ["O", 0.8684, 0.0889, 0.666], ["O", 0.8115, 0.017, 0.7643], ["O", 0.4182, 0.7465, 0.6011], ["O", 0.1338, 0.8599, 0.5795], ["Al", 0.7865, 0.2305, 0.8586], ["Ga", 0.5581, 0.6375, 0.9213], ["O", 0.6239, 0.1567, 0.6171], ["Al", 0.2923, 0.4569, 0.4965], ["Ga", 0.3989, 0.2923, 0.7805], ["Al", 0.1376, 0.0031, 0.6022], ["O", 0.4048, 0.857, 0.975], ["O", 0.8617, 0.9404, 0.9618], ["O", 0.2636, 0.3817, 0.5434], ["Ga", 0.5518, 0.1592, 0.848], ["Ga", 0.1898, 0.478, 0.5781], ["O", 0.2468, 0.1856, 0.5016], ["O", 0.2628, 0.4349, 0.9595], ["O", 0.5752, 0.5887, 0.5509], ["O", 0.5615, 0.0163, 0.8295], ["Al", 0.9106, 0.9247, 0.508], ["O", 0.3384, 0.9014, 0.5372], ["O", 0.878, 0.4892, 0.633], ["O", 0.1629, 0.4172, 0.6941], ["O", 0.1104, 0.1718, 0.7058], ["O", 0.9723, 0.6219, 0.4827], ["O", 0.7609, 0.9102, 0.6924], ["O", 0.3165, 0.6092, 0.6861], ["O", 0.1354, 0.1786, 0.7914], ["O", 0.7668, 0.1936, 0.4821], ["O", 0.1337, 0.6231, 0.9893], ["Ga", 0.5892, 0.0824, 0.9213], ["O", 0.4612, 0.1459, 0.8961], ["Al", 0.8136, 0.5082, 0.6807], ["O", 0.5522, 0.0116, 0.7429], ["O", 0.5107, 0.6006, 0.6419], ["O", 0.5706, 0.8038, 0.8168], ["Al", 0.9887, 0.8949, 0.9446], ["O", 0.5254, 0.7824, 0.5035], ["O", 0.7633, 0.9646, 0.5195], ["Al", 0.5292, 0.0959, 0.5802], ["O", 0.3572, 0.5853, 0.5074], ["O", 0.9307, 0.8033, 0.5396], ["O", 0.0752, 0.3222, 0.8467], ["O", 0.517, 0.2464, 0.7424], ["Al", 0.3883, 0.6915, 0.649], ["Ga", 0.9418, 0.4085, 0.8498], ["O", 0.4832, 0.3189, 0.958], ["O", 0.5665, 0.5531, 0.4685], ["O", 0.8589, 0.325, 0.8139], ["Ga", 0.6461, 0.8528, 0.8665], ["Al", 0.7422, 0.1615, 0.6486], ["O", 0.0543, 0.9758, 0.515], ["O", 0.1783, 0.113, 0.8721], ["O", 0.8707, 0.3708, 0.9828], ["O", 0.9933, 0.9764, 0.6125], ["O", 0.2212, 0.0041, 0.6435], ["O", 0.6824, 0.169, 0.6963], ["Al", 0.6831, 0.2746, 0.5811], ["O", 0.7876, 0.8978, 0.8585], ["O", 0.721, 0.3902, 0.7595]]}, "definitions": "The barrier for holes is the channel's valence edge less the insulator's, and that for electrons is the insulator's conduction edge less the channel's. By our own rule, the glass's valence edge passes over one filled level for every 20 anions, which in oxides usually puts it 0.2 to 0.7 eV under the highest, and with nitrogen can put it further. Its conduction edge passes over up to as many empty levels that are spread over fewer than ten atoms.", "run_times": ["r²SCAN and HSE06 on the channel's crystal in our DFT code (8 atoms): 279 s on 16 vCPUs (AMD EPYC).", "melt, quench and vibrations of the glass with PET-MAD, 6 runs (125 atoms): 2,563 to 3,198 s each on 4 vCPUs (AMD EPYC).", "r²SCAN relaxation of the glass in our DFT code, 6 runs (125 atoms): 83 to 258 s each on 16 vCPUs (AMD EPYC).", "levels of the glass in our DFT code, once with HSE06 and twice with dielectric-dependent PBE0, 6 runs (125 atoms): 264 to 330 s each on 16 vCPUs (AMD EPYC).", "melt and quench of the insulator on the channel with PET-MAD, 10 runs (270 atoms): 1,640 to 2,288 s each on 16 vCPUs (AMD EPYC).", "r²SCAN relaxation of the stack in our DFT code, 10 runs (270 atoms): 268 to 981 s each on 16 vCPUs (AMD EPYC, Intel Xeon)."]}